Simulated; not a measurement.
{"series": "O₂ through sheets with two chalcogen vacancies, one in each face and as close as they can be", "what_changes": "the sheet", "about": "These values are gathered from the members' own records, and the series may have further members that aren't given here. A pair of members is compared in the methods that have both. The methods disagree on it if two put it in opposite orders, each by more than any stated margin, and it's otherwise too close to tell if one is within that margin. Signs are counted likewise. A percentage is null where the mean size is within the margin. Agreement between methods doesn't show that they're right.", "quantities": [{"quantity": "the lowest unbonded minimum that was found at the opening before any hump of the way through, from above, over the free gas and the empty sheet (negative where it binds), in eV", "methods_and_checks": ["Plane-wave PAW DFT in VASP 6.6.1, on a neutral, free-standing sheet. r²SCAN+rVV10 (in TaS₂ and NbS₂, rev-vdW-DF2) relaxed the minima and paths, which the learned potential PET-MAD-S 1.6 proposed, and the other functionals are single points at its structures. Energies are static, with no zero-point terms. This kind missed four of its five marks against measurements, in r²SCAN+rVV10, one of them only for want of two rates. The barriers out of bilayer silica's cage for Ar, Kr and Xe are 1% under, 11% over and 22% over those that we infer from release temperatures on Ru (Zhong et al., Adv. Funct. Mater. 29, 1806583), so their rise from Ar to Xe is 57% too steep. Ten wells on graphene are 19% deeper in all than values scaled from graphite's, and neon's twice as deep. Three wells' heights are within 4%. Of twelve measured limits on rates through perfect sheets, ten are met, and for two we have no rate. We found no measured barrier for a known vacancy, boundary or hole, so those are unchecked. The search can miss a lower path or minimum. Eight random cases were searched again, harder and from another seed: seven gave the same within 2 meV, and one a top 16% higher. In cells 1.8 times as large, three cases on graphene and h-BN had tops and wells within 7%. The other functionals are at the main one's lattice constant, so part of their spread is strain. In graphene and h-BN, RPBE gains about 0.8 eV for each Å by which the sheet's bonds lengthen in all, which can be most of a low barrier, and rev-vdW-DF2 a third of that. On the chalcogenides that turns the relaxations' noise into up to 0.01 eV, or all of helium's well. "], "members": [{"member": "monolayer 1H-MoS₂", "r²SCAN+rVV10": -0.166, "HSE06+D3(BJ)": -0.151, "rev-vdW-DF2": -0.15, "RPBE+D3(0)": -0.136}, {"member": "monolayer 1H-WSe₂", "r²SCAN+rVV10": -0.173, "HSE06+D3(BJ)": -0.159, "rev-vdW-DF2": -0.172, "RPBE+D3(0)": -0.168}, {"member": "monolayer 1H-WS₂", "r²SCAN+rVV10": -0.168, "HSE06+D3(BJ)": -0.151, "rev-vdW-DF2": -0.159, "RPBE+D3(0)": -0.153}], "agreement": {"margin": 0.02, "all methods": {"on_each_member's_sign": {"agree": 3, "disagree": 0}, "on_each_pair's_order": {"agree": 0, "disagree": 0, "too_close_to_tell": 3}}, "HSE06+D3(BJ) against r²SCAN+rVV10": {"on_each_member's_sign": {"agree": 3, "disagree": 0}, "on_each_pair's_order": {"agree": 0, "disagree": 0, "too_close_to_tell": 3}, "mean_difference": 0.0153, "mean_absolute_difference_as_percent_of_the_mean_size": 9.1, "mean_absolute_difference_in_changes_between_members_as_percent_of_their_mean_size": null}, "rev-vdW-DF2 against r²SCAN+rVV10": {"on_each_member's_sign": {"agree": 3, "disagree": 0}, "on_each_pair's_order": {"agree": 0, "disagree": 0, "too_close_to_tell": 3}, "mean_difference": 0.00867, "mean_absolute_difference_as_percent_of_the_mean_size": 5.1, "mean_absolute_difference_in_changes_between_members_as_percent_of_their_mean_size": null}, "RPBE+D3(0) against r²SCAN+rVV10": {"on_each_member's_sign": {"agree": 3, "disagree": 0}, "on_each_pair's_order": {"agree": 0, "disagree": 0, "too_close_to_tell": 3}, "mean_difference": 0.0167, "mean_absolute_difference_as_percent_of_the_mean_size": 9.9, "mean_absolute_difference_in_changes_between_members_as_percent_of_their_mean_size": null}}}]}